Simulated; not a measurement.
{"formula": "CsK2IrO4", "space_group": "I4/mmm", "property": "Bader charges", "method": {"name": "r²SCAN, with Bader's analysis of the density", "program": "our DFT code", "known_error": "In our tests on over 100 crystals, our DFT code's and VASP's mean charges of an element differed by 0.01 e in the median, and by about 0.3 e at most, in perchlorates, where our DFT code's match a calculation with all the electrons."}, "notes": ["A Bader charge is not an oxidation state: in a salt it's usually smaller, and in an alloy it also counts how the atoms share the space.", "Our own script averages the atoms' charges, and gives any maximum of the density on a bond between two like atoms of a non-metal or metalloid to those atoms.", "The values leave out spin–orbit coupling.", "The remaining notes are on the crystal's structure and ground state.", "With spin–orbit coupling a gap in r²SCAN is usually too narrow, so it needn't be nearer the real one than the gap without.", "The magnetic orders were compared without spin–orbit coupling, which is strong on Ir, and can change which is lowest.", "r²SCAN can choose the wrong magnetic order, or give one to a crystal that really has none."], "caution": "The crystal's structure or ground state is in some doubt; see the notes after the results.", "structure": {"cell": {"a": 6.635, "c": 7.189}, "sites": [["Cs", "2a", 0, 0, 0], ["K", "4d", 0, 0.5, 0.25], ["Ir", "2b", 0, 0, 0.5], ["O", "8h", 0.3029, 0.3029, 0]], "relaxed_in": "r²SCAN", "starting_structure": "a calculated one from the Alexandria database"}, "values": {"mean_charges_e": {"Cs": 0.83, "K": 0.87, "Ir": 1.64, "O": -1.05}, "mean_basin_volumes_Å3": {"Cs": 32.2, "K": 20.1, "Ir": 18.4, "O": 16.9}}, "ground_state": {"method": "r²SCAN", "program": "our DFT code", "energy_above_hull_meV_per_atom": 55, "magnetic_order": "antiferromagnetic"}, "notes_on_the_results": {"notes": ["The remaining notes are on the crystal's structure and ground state.", "Without a U, the gap in r²SCAN of a compound with moments on an open d shell can be several times too narrow."]}, "run_times": {"this_property": ["Our DFT code, r²SCAN single point with Bader charges (16 atoms, 128 k-points, spin-polarised): 51 s on 4 vCPUs (Intel Xeon)."]}}